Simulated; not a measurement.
{"formula": "Fe3Ir2Pd", "space_group": "P4/mmm", "property": "Mössbauer parameters", "of": {"nucleus": "193Ir"}, "method": {"name": "r²SCAN", "program": "dft", "known_error": "These runs use the DFT code's usual PAW data, as the ground state did."}, "notes": ["The hyperfine field rests on the calculated magnetic order, leaves out its orbital and dipolar parts, which can be as large, and isn't given as a value. It has hardly been tested at this nucleus, and may be several times off.", "Spin–orbit coupling is left out, which can move the gradients at and beside Ir. In our tests it moved some heavy elements' by next to nothing, and Bi's in Bi₂Se₃ by over half.", "The gradients are those of the magnetic state, whose order, uneven filling of the orbitals or slight distortion can give a site a gradient or an asymmetry that the structure's symmetry forbids.", "The remaining notes are on the crystal's structure and ground state.", "r²SCAN puts the magnetic metals Cr, Fe and Co too low in energy beside many of their compounds, so one that has been made can seem unstable, most of all where that element is among its competing phases.", "r²SCAN can give a metal moments that are too large, or that the real one lacks, and can choose the wrong order."], "values": {"sites": {"Ir": {"isomer_shift_mm_per_s": 0.59, "quadrupole_splitting_mm_per_s": 1.38, "Vzz_1e21_V_per_m2": 8.94, "asymmetry": 0, "Vzz_axis": "along c", "contact_hyperfine_field_T": null}}}, "structure": {"cell": {"a": 2.803, "c": 10.303}, "sites": [["Fe", "1a", 0, 0, 0], ["Fe", "2g", 0, 0, 0.3255], ["Ir", "2h", 0.5, 0.5, 0.166], ["Pd", "1d", 0.5, 0.5, 0.5]], "relaxed_in": "r²SCAN", "starting_structure": "a calculated one from the Alexandria database"}, "ground_state": {"method": "r²SCAN", "program": "dft", "energy_above_hull_meV_per_atom": 2, "magnetic_order": "antiferromagnetic"}, "notes_on_the_results": {"notes": ["The parameters are for atoms at rest. Velocities are for the γ ray of 73 keV. The splitting has the sign of eQVzz, for the ground level's tabulated quadrupole moment Q of +751 mb (Stone, IAEA, INDC(NDS)-0833, 2021).", "At Ir the calculation gives a contact hyperfine field of zero.", "By Löwdin's projections in the DFT code, Ir's d orbitals hold 8.10 electrons, and dxy + dx²−y² − (dxz + dyz)/2 − dz² is −0.11, with z along the axis of Vzz. These counts move charge from anions to cations, so they compare only between sites with like neighbours, and to about 0.03 electron. A positive imbalance makes Vzz more positive, but uneven p orbitals, which aren't counted, often outweigh it.", "The isomer shift is against Ir metal, from the density at the nucleus by a straight line that is fitted to the measured shifts of 7 sites. So few sites make the known error itself unsure, and five of them are complex ions, which we calculated in salts of our own choice."]}, "run_times": {"this_property": ["r²SCAN single point with electric field gradients (12 atoms, 1,152 k-points, spin-polarised): 1.9 min on 16 vCPUs (Intel Xeon).", "r²SCAN single point with electric field gradients on a coarser k-mesh as a check (12 atoms, 675 k-points, spin-polarised): 1.9 min on 4 vCPUs (Intel Xeon).", "r²SCAN single point (12 atoms, 675 k-points, spin-polarised): 29 s on 16 vCPUs (Intel Xeon).", "Together these used 46 vCPU-minutes."]}}